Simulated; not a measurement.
{"formula": "Ba2Au5Bi3", "space_group": "Ibam", "property": "Mössbauer parameters", "of": {"nucleus": "197Au"}, "method": {"name": "r²SCAN+rVV10", "program": "dft", "known_error": "Those of linear gold(I) were 11 to 38% too small, and those of square-planar gold(III) up to 1.9 mm/s off, most of all where the measured one is near zero."}, "notes": ["Spin–orbit coupling is left out, which can move the gradients at and beside Au and Bi. In our tests it moved some heavy elements' by next to nothing, and Bi's in Bi₂Se₃ by over half.", "The line was fitted to shifts from −1.47 to +2.45 mm/s, so one outside that range may be further off."], "structure": {"cell": {"a": 11.403, "b": 13.701, "c": 6.977}, "sites": [["Ba", "8j", 0.2344, 0.1273, 0], ["Au", "4a", 0, 0, 0.25], ["Au", "8g", 0, 0.2735, 0.25], ["Au", "8j", 0.1454, 0.3781, 0], ["Bi", "4b", 0.5, 0, 0.25], ["Bi", "8j", 0.1147, 0.8648, 0]], "relaxed_in": "r²SCAN+rVV10", "starting_structure": "a calculated one from the Alexandria database"}, "values": {"sites": {"Au1": {"isomer_shift_mm_per_s": null, "quadrupole_splitting_mm_per_s": -0.32, "Vzz_1e21_V_per_m2": -2.91, "asymmetry": 0.43, "Vzz_axis": "along a"}, "Au2": {"isomer_shift_mm_per_s": null, "quadrupole_splitting_mm_per_s": 0.34, "Vzz_1e21_V_per_m2": 2.93, "asymmetry": 0.76, "Vzz_axis": "at 71° to its shortest bond (to Au)"}, "Au3": {"isomer_shift_mm_per_s": null, "quadrupole_splitting_mm_per_s": -0.87, "Vzz_1e21_V_per_m2": -7.97, "asymmetry": 0.39, "Vzz_axis": "towards a neighbouring Bi"}}}, "ground_state": {"method": "r²SCAN+rVV10", "program": "dft", "energy_above_hull_meV_per_atom": 47, "magnetic_order": "none"}, "notes_on_the_results": {"notes": ["The parameters are for atoms at rest. Velocities are for the γ ray of 77.3 keV. The splitting has the sign of eQVzz, for the ground level's tabulated quadrupole moment Q of +547 mb (Stone, IAEA, INDC(NDS)-0833, 2021). A site's number counts its element's sites in the structure's order.", "At Au1 the isomer shift comes out as +2.81 mm/s.", "At Au2 the isomer shift comes out as +2.36 mm/s.", "At Au3 the isomer shift comes out as +3.00 mm/s.", "By Löwdin's projections in the DFT code, Au1's d orbitals hold 9.71 electrons, and dxy + dx²−y² − (dxz + dyz)/2 − dz² is 0.00, with z along the axis of Vzz; Au2's d orbitals hold 9.75 electrons, and dxy + dx²−y² − (dxz + dyz)/2 − dz² is 0.00, with z along the axis of Vzz; Au3's d orbitals hold 9.70 electrons, and dxy + dx²−y² − (dxz + dyz)/2 − dz² is +0.03, with z along the axis of Vzz. These counts move charge from anions to cations, so they compare only between sites with like neighbours, and to about 0.03 electron. A positive imbalance makes Vzz more positive, but uneven p orbitals, which aren't counted, often outweigh it.", "The isomer shift is against a source in Pt, from the density at the nucleus by a straight line that is fitted to the measured shifts of 12 sites. It misses those by nearly a fifth of their range, so the shift isn't given as a value."]}, "run_times": {"this_property": ["r²SCAN+rVV10 single point with electric field gradients (20 atoms, 360 k-points): 1.8 min on 16 vCPUs (Intel Xeon).", "r²SCAN+rVV10 single point with electric field gradients on a coarser k-mesh as a check (20 atoms, 192 k-points): 2.9 min on 4 vCPUs (Intel Xeon).", "r²SCAN+rVV10 single point (20 atoms, 192 k-points): 51 s on 16 vCPUs (Intel Xeon).", "Together these used 53 vCPU-minutes."]}}